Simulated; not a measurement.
{"formula": "YCo2Sn2", "space_group": "P2_1/m", "property": "altermagnetism and spin splitting", "method": {"name": "r²SCAN", "program": "dft", "known_error": "Its classing of a given order agreed with a second analysis for all 137 antiferromagnets in our tests, so it is as sure as the calculated order and structure."}, "notes": ["The values leave out spin–orbit coupling.", "The remaining notes are on the crystal's structure and ground state.", "r²SCAN puts the magnetic metals Cr, Fe and Co too low in energy beside many of their compounds, so one that has been made can seem unstable, most of all where that element is among its competing phases.", "r²SCAN can give a metal moments that are too large, or that the real one lacks, and can choose the wrong order."], "structure": {"cell": {"a": 4.4, "b": 4.391, "c": 10.025, "beta": 92.55}, "sites": [["Y", "2e", 0.2424, 0.25, 0.2649], ["Co", "2e", 0.2279, 0.25, 0.8732], ["Co", "2e", 0.7269, 0.25, 0.4999], ["Sn", "2e", 0.2441, 0.25, 0.6285], ["Sn", "2e", 0.744, 0.25, 0.0001]], "relaxed_in": "r²SCAN", "starting_structure": "a guess, made by putting other elements into a known structure and scaling its cell"}, "values": {"is_altermagnet": false, "largest_spin_moment_within_a_sphere_μB": 1.43}, "ground_state": {"method": "r²SCAN", "program": "dft", "energy_above_hull_meV_per_atom": 179, "magnetic_order": "antiferromagnetic"}, "notes_on_the_results": {"notes": ["In the calculated order, spins are opposed in all of the Co2–Co2 pairs at 2.97 Å and in none at 3.26 Å. An element's sites are numbered as they come in the structure. The real crystal's pattern can be another.", "It isn't an altermagnet, since a translation takes one spin's atoms to the other's, which makes the two spins' bands the same at every k-point. None of the orders that were searched is one.", "The remaining notes are on the crystal's structure and ground state.", "The crystal's relaxation began in space group P4/nmm with 10 atoms in the primitive cell, and didn't keep that symmetry."]}}